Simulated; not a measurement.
{"formula": "CoNi2Pd", "space_group": "P4/mmm", "property": "magnetic moments under pressure", "method": {"name": "r²SCAN, from cells of slightly less and more volume with the shape and atoms relaxed, at 0 K", "program": "dft", "known_error": "In our tests of r²SCAN on three strongly magnetic metals, the net moment's fall with pressure was within 12% of the measured one in two of them, but three times too small in YFe₂, and in 29 crystals whose d ln m/d ln V was 1 or more, another meta-GGA found no magnetic order in half, and typically differed by a factor of two in the rest."}, "notes": ["The remaining notes are on the crystal's structure and ground state.", "r²SCAN puts the magnetic metals Cr, Fe and Co too low in energy beside many of their compounds, so one that has been made can seem unstable, most of all where that element is among its competing phases.", "r²SCAN can give a metal moments that are too large, or that the real one lacks, and can choose the wrong order."], "values": {"log_moment_slope_with_log_volume": 0.51, "hydrostatic_bulk_modulus_GPa": 208}, "structure": {"cell": {"a": 2.586, "c": 7.031}, "sites": [["Co", "1a", 0, 0, 0], ["Ni", "2h", 0.5, 0.5, 0.2291], ["Pd", "1b", 0, 0, 0.5]], "relaxed_in": "r²SCAN", "starting_structure": "a calculated one from the Alexandria database"}, "ground_state": {"method": "r²SCAN", "program": "dft", "energy_above_hull_meV_per_atom": 54, "magnetic_order": "ferromagnetic"}, "notes_on_the_results": {"notes": ["With 2% less and more volume (steps of 0.02 in ln V), and the shape and atoms relaxed, in the same magnetic order, the pressure changes by +4.37 and −3.94 GPa, which is a bulk modulus of 208 GPa. Each 1% of volume changes a by 0.32% and c by 0.35%.", "The integral of the spin density's size, which is 1.08 μB per atom, changes by −1.03% when squeezed and by +0.99% when stretched, so d ln m/d ln V is 0.51. The net moment changes by −0.032 and +0.031 μB per formula unit."]}, "run_times": {"this_property": ["r²SCAN relaxation in a fixed cell, 7 runs (4 atoms, 4,536 k-points, spin-polarised): from 7 s (1 step) to 23 s (3 steps) on 16 vCPUs, summing to 1.8 min."]}}